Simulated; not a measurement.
{"material": "A free film of monoclinic (P2₁/c) HfO2 with (100) faces, 6 layers of cations thick, at its crystal's own lattice, with 1 × (HF taken up) on each face of the cell", "series": ["A free film of monoclinic (P2₁/c) HfO2 with (100) faces, 6 layers of cations thick, at its crystal's own lattice, with both faces ended alike. What changes is the ending.", "A free film of HfO2 with faces that come from the fluorite cube's {100}, 6 layers of cations thick, at its crystal's own lattice, with 1 × (HF taken up) on each face of the cell. What changes is the phase and its face.", "A free film of a compound in the phase monoclinic (P2₁/c) with (100) faces, 6 layers of cations thick, at its crystal's own lattice, with 1 × (HF taken up) on each face of the cell. What changes is the compound.", "A free film of monoclinic (P2₁/c) HfO2 with (100) faces, 6 layers of cations thick, at its crystal's own lattice, with n × (HF taken up) on each face of the cell. What changes is the number n."], "method": "Plane-wave PAW DFT in VASP 6.6.1, with static nuclei and a 600 eV cutoff, on a neutral periodic film of Hf12O24H2F2 with 14 Å of vacuum and a dipole correction. It was cut from the crystal's r²SCAN+rVV10 structure (indexed on a cell of 5.087, 5.183 and 5.249 Å at 90.0°, 99.3° and 90.0°), with a face of 5.183 × 5.249 Å at 90.0°. Energies are on a 2×2 k-mesh that is shifted off Γ. Levels are on a 2×2 one with Γ, which can miss a band's edge, and so are HSE06's energies, as differences from r²SCAN+rVV10's. One-shot HSE06 is HSE06's energy and levels on r²SCAN+rVV10's orbitals, without self-consistency. There is no vibrational energy, substrate or electrode. The learned potential PET-MAD, with an electrostatic term of ours, relaxed 973 arrangements of a face on 3 cuts of the crystal, with the inside held, and then 80 whole films. It also relaxed 1 start made from the forms that like films take at another thickness or strain, in a smaller cell or in a like compound. With steps from PET-MAD, r²SCAN+rVV10 relaxed 3 structures, and this is the lowest that keeps the phase. The others ended +0.08 and +0.16 eV from it. No larger cell was searched, and no other phase unless this film or a like one fell into it. Every atom was free, with no symmetry. The other functionals' values are single points on that structure and on its crystal's. By our own marks, a film keeps its phase if at most a twentieth of its middle layers' bonds break, as few are new, and as vectors they lie within 0.42 Å of the crystal's on average. A bond that moves by over 1.2 Å counts as broken.", "known_errors": ["We have no measured energy for this sort of ending.", "The crystals' ionisation energies in HSE06, one-shot or self-consistent, against 9 from photoemission on oxides and GaN: 7% off on average (our mark is 10%), and 3 are too large in size; the changes between them are 71% off (mark 50%), and 24 of 27 go the right way. This missed our marks.", "A search with twice the effort, from another seed, found a lower form, by over 0.02 J/m², in 3 of 34 films with an ending or moved ions that keep their phase. The largest gain was 0.09 J/m², or 8% of their mean surface energy.", "The records give the forms so found, but a film with no such start may have missed as much.", "With hydrogen on the faces, the levels depend on which of several nearly tied arrangements is lowest. In 33 of our first 94 watered films with several forms, those within 0.1 eV of each other differed by over 0.5 eV in the vacuum's step, and by up to 1.9 eV, or 30% of an ionisation energy.", "In PBEsol, Quantum ESPRESSO's energies for each area differ from VASP's by 1.1% on average, in 82 of our bare films.", "On average over the 348 of our bare HfO2 films that had both, one-shot HSE06 differs from self-consistent HSE06 by 0.3% in the energy for each area, +0.05 eV (+0.6%) in the ionisation energy and +0.13 eV (+2.5%) in the gap.", "Another code, our DFT code, with its own PAW files, puts the polar, antipolar and tetragonal crystals' r²SCAN+rVV10 energies over the monoclinic's within 2.1 meV per cation of VASP's, and within 3.5%."], "thickness_at_the_crystal's_density_nm": 1.51, "r²SCAN+rVV10_phase": "Of the 40 bonds that its middle has as cut, it has broken 0, and it has made 0 new. As vectors they lie 0.02 Å from the crystal's. The coordination there is 6.8. So it keeps its phase.", "energies": {"about": "The film's energy over that of its crystal and the gases, for the area of its two faces, so it's their mean. The cell takes up 2 HF, as free molecules at 0 K.", "surface_energy_J_per_m2": {"r²SCAN+rVV10": 0.7, "r²SCAN": 0.525, "PBEsol": 0.479, "LDA": 0.505, "one-shot HSE06": 0.491, "HSE06": 0.486, "spread_as_percent_of_the_main_value": 32}, "the_compound's_usual_phase": "monoclinic (P2₁/c)", "the_film's_energy_over_that_phase's_crystal_and_the_gases_meV_per_cation": {"r²SCAN+rVV10": 198.0, "r²SCAN": 148.7, "PBEsol": 135.6, "LDA": 142.8, "one-shot HSE06": 139.0, "HSE06": 137.4}, "coverage": "3.68 × (HF taken up) per nm²", "energy_of_the_change_from_the_bare_film_eV": {"for": "each (HF taken up)", "r²SCAN+rVV10": -2.55, "r²SCAN": -2.444, "PBEsol": -2.268, "LDA": -2.598, "one-shot HSE06": -2.266, "HSE06": -2.268, "methods_agree_on_the_sign": "yes"}}, "r²SCAN+rVV10_stress": {"about": "The film's stress beyond its crystal's, as the mean of its two faces. It's positive where a face would shrink, and x is along the cell's first axis.", "surface_stress_N_per_m": {"xx": 0.67, "yy": -0.24, "xy": 0.0}}, "levels_eV": {"the_top's_vacuum_over_the_bottom's": {"r²SCAN+rVV10": 0.0, "r²SCAN": 0.0, "PBEsol": 0.0, "LDA": 0.0, "HSE06": 0.0}, "about_the_edges": "Against the vacuum beside each face. The film's own edges are its last filled and first empty levels, wherever in the film they lie. The crystal's edges are those of the bulk, placed by the mean potential at the middle layers' cations, so they leave out surface states and confinement.", "the_film's_own_edges": {"r²SCAN+rVV10": {"top": {"ionisation_energy": 8.29, "electron_affinity": 3.64}, "bottom": {"ionisation_energy": 8.29, "electron_affinity": 3.64}, "gap": 4.66}, "one-shot HSE06": {"top": {"ionisation_energy": 9.08, "electron_affinity": 3.17}, "bottom": {"ionisation_energy": 9.08, "electron_affinity": 3.17}, "gap": 5.92}, "HSE06": {"top": {"ionisation_energy": 9.11, "electron_affinity": 3.32}, "bottom": {"ionisation_energy": 9.11, "electron_affinity": 3.32}, "gap": 5.79}}, "the_crystal's_edges": {"r²SCAN+rVV10": {"top": {"ionisation_energy": 8.31, "electron_affinity": 3.75}, "bottom": {"ionisation_energy": 8.31, "electron_affinity": 3.75}, "gap": 4.55}, "one-shot HSE06": {"top": {"ionisation_energy": 9.04, "electron_affinity": 3.29}, "bottom": {"ionisation_energy": 9.05, "electron_affinity": 3.29}, "gap": 5.76}, "HSE06": {"top": {"ionisation_energy": 9.1, "electron_affinity": 3.44}, "bottom": {"ionisation_energy": 9.1, "electron_affinity": 3.44}, "gap": 5.66}}, "change_in_the_crystal's_ionisation_energy_from_the_bare_film_as_the_faces'_mean": {"r²SCAN+rVV10": 0.37, "one-shot HSE06": 0.37, "HSE06": 0.42, "methods_agree_on_the_sign": "yes"}}, "r²SCAN+rVV10_structure": {"about": "Coordinations are Hoppe's effective ones, with their weighted bond lengths. An anion's charge is Bader's, with its hydrogens'. A face's anions are those down to 1.2 Å under its outer layer of cations.", "space_group_within_0.05_A": "P2_1", "its_cut_leaves_two_like_faces": true, "the_crystal": {"coordination": 6.8, "bond_A": 2.125, "bader_charge_e": 2.65, "anions": ["4 O on 3 cations at 2.08 Å, -1.30 e", "4 O on 4 cations at 2.19 Å, -1.35 e"]}, "layers_of_cations_from_the_top": {"coordination": [5.8, 6.7, 6.8, 6.8, 6.7, 5.8], "bond_A": [2.087, 2.124, 2.125, 2.125, 2.124, 2.087], "bader_charge_e": [2.64, 2.65, 2.65, 2.65, 2.65, 2.64]}, "spacings_between_them_A": [2.246, 2.783, 2.236, 2.784, 2.246], "their_changes_from_the_crystal's_percent": [0.3, 0.1, -0.1, 0.1, 0.3], "each_face's_anions_and_any_foreign_ones_inside": {"top": ["1 F on 1 cation at 1.95 Å, -0.73 e", "1 O on 2 cations at 1.96 Å, -1.20 e", "2 O on 4 cations at 2.20 Å, -1.36 e", "1 OH on 2 cations at 2.10 Å, -0.63 e"], "bottom": ["1 F on 1 cation at 1.95 Å, -0.73 e", "1 O on 2 cations at 1.96 Å, -1.20 e", "2 O on 4 cations at 2.21 Å, -1.36 e", "1 OH on 2 cations at 2.10 Å, -0.63 e"]}, "cell_A": [[5.183, 0.0, 0.0], [0.0, 5.249, 0.0], [0.0, 0.0, 29.5]], "fractional_positions": {"F": "0.3187 0.2002 0.7634; 0.8191 0.5708 0.2366", "H": "0.9849 0.1245 0.7629; 0.4848 0.6443 0.2370", "O": "0.8565 0.0380 0.7445; 0.7282 0.5351 0.7432; 0.2555 0.4866 0.6813; 0.2669 0.9846 0.6789; 0.7459 0.9671 0.6622; 0.7668 0.4692 0.6581; 0.3461 0.3822 0.5979; 0.1597 0.8778 0.5977; 0.8474 0.2290 0.5726; 0.6597 0.7333 0.5720; 0.2636 0.1446 0.5092; 0.2457 0.6436 0.5091; 0.7457 0.1240 0.4909; 0.7636 0.6230 0.4908; 0.1596 0.0345 0.4280; 0.3471 0.5389 0.4274; 0.6598 0.8899 0.4023; 0.8459 0.3856 0.4021; 0.2667 0.2988 0.3419; 0.2457 0.8010 0.3378; 0.7666 0.7836 0.3211; 0.7554 0.2816 0.3186; 0.2280 0.2334 0.2568; 0.3562 0.7305 0.2555", "Hf": "0.5591 0.2432 0.7130; 0.9573 0.7251 0.7037; 0.0526 0.2169 0.6324; 0.4632 0.7218 0.6321; 0.5477 0.3908 0.5381; 0.9622 0.8911 0.5377; 0.4621 0.8765 0.4623; 0.0476 0.3768 0.4619; 0.9630 0.0462 0.3679; 0.5524 0.5511 0.3676; 0.4570 0.0432 0.2963; 0.0590 0.5253 0.2870"}}, "run_times": ["a crystal's r²SCAN+rVV10 relaxation in VASP, with steps from PET-MAD (12 atoms): 473 s on 16 vCPUs (AMD EPYC).", "a search of the faces with the learned potential PET-MAD, 8 runs (36 to 40 atoms): 113 to 432 s each on 16 vCPUs (AMD EPYC, Intel Xeon).", "a film's r²SCAN+rVV10 relaxation in VASP, with steps from PET-MAD, 6 runs (36 to 40 atoms): 467 to 1,057 s each on 16 vCPUs (AMD EPYC, Intel Xeon).", "relaxations with the learned potential PET-MAD, 6 runs (36 to 40 atoms): 18 to 33 s each on 8 vCPUs (AMD EPYC, Intel Xeon).", "a film's single points in VASP, in r²SCAN+rVV10, r²SCAN, PBEsol and the LDA, with Bader's charges by critic2, 2 runs (36 to 40 atoms): 401 to 822 s each on 16 vCPUs (Intel Xeon).", "a film's one-shot HSE06 single point in VASP, after one in r²SCAN+rVV10, 2 runs (36 to 40 atoms): 345 to 400 s each on 16 vCPUs (AMD EPYC).", "a film's HSE06 single point in VASP, after one in r²SCAN+rVV10, 2 runs (36 to 40 atoms): 1,178 to 1,899 s each on 32 vCPUs (Intel Xeon).", "a crystal's single points in VASP, in r²SCAN+rVV10, r²SCAN, PBEsol and the LDA, with Bader's charges by critic2 (12 atoms): 158 s on 8 vCPUs (AMD EPYC).", "a crystal's one-shot HSE06 single point in VASP, after one in r²SCAN+rVV10, 2 runs (12 atoms): 101 to 135 s each on 8 vCPUs (AMD EPYC).", "a crystal's HSE06 single point in VASP, after one in r²SCAN+rVV10 (12 atoms): 631 s on 16 vCPUs (AMD EPYC).", "a crystal's single points in VASP, in r²SCAN+rVV10, r²SCAN, PBEsol and the LDA, with Bader's charges by critic2 (12 atoms): 176 s on 16 vCPUs (AMD EPYC).", "a crystal's HSE06 single point in VASP, after one in r²SCAN+rVV10 (12 atoms): 583 s on 32 vCPUs (AMD EPYC).", "a molecule's r²SCAN+rVV10 relaxation in VASP, and its single points in the other functionals (2 atoms): 496 s on 16 vCPUs (AMD EPYC)."]}